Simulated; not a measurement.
{"material": "amorphous SiO₂/largely crystalline HfO₂ with an oxide layer of 50% Dy and 50% Pr", "family": "dipole layers between amorphous silica and largely crystalline hafnia", "design": {"dopant": "Pr", "codopant": "Dy", "share": 50}, "added_cations_1e14_per_cm2": {"Dy": 3.63, "Pr": 3.63}, "method": "Learned potentials made this structure. NEP89 quenched the two films, and PET-MAD relaxed them, and then, with every mass set to 25 u, melted the middle of the stack at 5000 K, held it at 3200 K for 4.5 ps, cooled it to 1400 K in 9 ps and then to 100 K, and relaxed it. r²SCAN in our DFT code at 500 eV (PAW, Γ point, dipole correction) then relaxed it for up to 12 steps, towards 0.12 eV/Å. Atoms tagged 0 stayed where the potentials put them, and those tagged 2 moved as one body. The undoped stacks' and crystalline oxides' values were calculated beforehand in our DFT code, with the same PAW files. A threshold shift is the vacuum step of a blank, which is the same stack with a layer of HfO₂, less this stack's. The learned potential is poor for open 4f shells, so it melted Y in place of Dy, and only the DFT relaxation tells the two apart. There Dy is trivalent, with its 4f electrons held in the core, so their levels are left out of the gap. The learned potential is poor for open 4f shells, so it melted La in place of Pr, and only the DFT relaxation tells the two apart. There Pr is trivalent, with its 4f electrons held in the core, so their levels are left out of the gap.", "check_against_measurements": "This method missed its check: for six elements, differences between mean shifts were 0.32 V off, where 0.25 was allowed and predicting no change gives 0.44. That supports a large change's direction, and not its size. The other quantities are unchecked. Measured with Dy alone, in other stacks: about −0.25 V from a 1 nm cap, of which an unknown share reached the interface (Van Elshocht et al., Journal of Vacuum Science and Technology B 27, 209, 2009). No measured shift was compared for Pr.", "limits": "There is no silicon channel, gate metal or fixed charge, and the layer was put at the interface by hand. The potentials have no explicit long-range electrostatics. PET-MAD's energies favour large dipoles more than r²SCAN's do, so it probably exaggerates differences between layers. The slab's free faces can set its gap. The melt's height is fixed by an assumed volume for each oxide, which the added thickness mostly repeats.", "note": "This is one small glass. Its step scatters from glass to glass by 0.6 to 1.2 V, depending on the layer, so only the mean of many is a prediction. A state's shares are as our DFT code divides it among the atoms, and another division would give other shares.", "caution": "Some of these results are doubtful; see the notes after them.", "zero_of_the_shifts": "The blank only adds HfO₂ to HfO₂, which should shift nothing, yet its vacuum step lies 0.26 ± 0.05 V from that of the stack with no layer, for an unknown cause. So the zero of these shifts is unsure by about that much, and those from the blank were mostly more negative than the measured ones.", "threshold_shift_of_all_cells_V": {"mean": -0.549, "standard_error": 0.068, "cells": 128, "mean_from_the_stack_with_no_layer": -0.284}, "r2SCAN": {"vacuum_step_hafnia_less_silica_eV": -0.563, "slab_gap_eV": 4.141, "highest_filled_state_shares": {"O": 0.95, "Si": 0.02, "Hf": 0.01, "Pr": 0.01, "Dy": 0.01}, "lowest_empty_state_shares": {"O": 0.63, "Si": 0.3, "Hf": 0.01, "Pr": 0.01, "Dy": 0.05}, "threshold_shift_V": -0.727, "largest_force_left_eV_per_angstrom": 0.095, "dopants": {"Dy": {"effective_coordination_number": 4.79, "oxygen_bond_angstrom": 2.214, "share_of_its_oxygens_on_Si": 0.71, "share_of_its_oxygens_on_Hf": 0.35}, "Pr": {"effective_coordination_number": 4.69, "oxygen_bond_angstrom": 2.377, "share_of_its_oxygens_on_Si": 0.38, "share_of_its_oxygens_on_Hf": 0.56}}, "Si_O_Si_bridges": 39, "oxygens_on_one_Si": 17, "O_O_bonds": 0}, "structure_from_the_learned_potentials": {"cell_angstrom": [10.5, 10.5, 30.0], "elements": "O Si O Si O O O Si Si Si Si O O O O O O O Si O O O O O O O O Si Si O O O Si Si Si Si O O O O O Si O Si Si O O Si O O O Si Si Si O O Si O O O O O O O O O O Si Si O O Si O O O Hf Hf O O O O Hf Hf O O Hf O O O Hf Hf O Hf O O O O O O Hf Hf Hf O Hf Hf O O O O O O O O O Hf Hf Hf O O O O Hf Hf O O O Hf O O Hf O Hf Hf O Hf O O O O Hf O O O O O Pr O O O O O O Dy Dy Pr Pr Dy Dy O O O O O Pr", "tags": "00011100100010000111001100100010110000110000111000011111110011111011111012211122112222122111112111222211121111111112222122222211112121212212222211111111111111111111", "positions_angstrom": [[5.39, 8.342, 6.077], [2.246, 3.444, 6.161], [2.34, 6.485, 8.145], [0.016, 9.206, 11.931], [8.956, 5.244, 10.89], [6.525, 6.14, 13.73], [1.194, 2.421, 5.443], [0.856, 8.887, 6.659], [7.522, 4.701, 10.37], [4.861, 2.137, 6.775], [2.404, 6.354, 6.516], [0.125, 1.775, 7.768], [9.893, 9.047, 10.407], [1.341, 10.381, 6.222], [5.27, 7.155, 8.393], [6.27, 3.005, 6.787], [5.158, 4.375, 8.636], [5.012, 2.012, 13.503], [1.832, 1.952, 16.118], [7.089, 8.163, 12.33], [3.773, 2.955, 5.868], [7.704, 4.504, 8.671], [9.226, 9.765, 12.811], [2.726, 1.876, 14.759], [3.962, 6.274, 6.147], [1.108, 8.76, 8.257], [2.45, 7.587, 10.469], [6.443, 4.4, 7.64], [5.823, 9.786, 6.691], [7.312, 9.922, 6.102], [7.701, 10.308, 10.816], [1.628, 7.661, 5.921], [6.133, 6.817, 12.274], [5.44, 0.484, 14.06], [0.986, 2.712, 8.748], [5.941, 8.342, 9.248], [6.418, 5.698, 6.648], [5.719, 9.681, 8.319], [1.652, 6.218, 15.426], [1.305, 10.261, 11.696], [4.353, 1.982, 8.327], [0.433, 1.247, 6.265], [5.031, 0.62, 6.217], [8.786, 10.09, 6.654], [1.354, 1.417, 11.468], [5.18, 8.716, 10.574], [0.637, 7.976, 12.717], [1.553, 7.498, 9.158], [9.752, 8.802, 6.391], [9.444, 0.815, 5.803], [1.853, 4.984, 5.826], [3.47, 2.516, 13.448], [10.484, 5.235, 10.372], [6.294, 7.059, 15.137], [1.595, 1.722, 9.868], [2.752, 1.832, 12.165], [7.644, 9.679, 12.346], [6.908, 0.291, 13.267], [0.121, 3.906, 9.396], [8.699, 10.322, 8.27], [7.574, 8.165, 9.329], [6.472, 5.869, 10.971], [5.508, 0.573, 15.651], [0.235, 6.579, 9.502], [3.279, 3.813, 10.332], [2.088, 3.343, 7.76], [4.504, 6.965, 12.378], [8.507, 9.469, 9.655], [4.026, 3.365, 9.074], [7.192, 3.316, 11.078], [0.033, 2.061, 12.041], [5.295, 6.881, 6.791], [6.031, 2.255, 18.734], [7.788, 0.534, 24.553], [7.46, 9.284, 22.739], [4.826, 5.991, 20.21], [7.308, 0.51, 19.239], [0.915, 7.497, 20.97], [10.229, 0.538, 24.502], [4.931, 9.29, 22.543], [3.411, 2.303, 18.9], [9.013, 1.934, 16.872], [1.098, 4.033, 23.028], [2.537, 4.032, 24.555], [4.978, 7.538, 24.501], [8.934, 5.784, 24.128], [8.699, 10.313, 20.371], [7.788, 4.033, 24.557], [2.211, 2.283, 22.74], [10.122, 2.486, 20.437], [7.31, 3.985, 19.153], [6.049, 7.508, 20.979], [4.732, 2.339, 20.444], [0.951, 9.473, 18.782], [2.538, 0.532, 24.554], [0.731, 5.528, 18.706], [4.76, 6.936, 15.549], [8.288, 0.175, 17.429], [7.46, 2.285, 22.741], [3.682, 5.783, 24.129], [3.683, 9.282, 24.128], [6.348, 4.035, 23.029], [8.892, 4.356, 20.324], [10.22, 5.923, 20.364], [10.274, 9.137, 20.384], [2.21, 9.284, 22.74], [2.408, 3.35, 16.756], [3.781, 7.64, 19.749], [6.169, 3.805, 20.876], [0.919, 4.027, 20.854], [0.251, 1.846, 15.933], [8.617, 2.171, 19.096], [4.406, 9.934, 13.463], [3.665, 4.264, 20.386], [2.258, 4.098, 18.862], [1.097, 0.534, 23.029], [8.934, 2.284, 24.13], [10.229, 4.039, 24.498], [10.183, 2.291, 22.544], [6.144, 9.434, 18.813], [7.789, 7.533, 24.554], [1.098, 7.534, 23.026], [8.933, 9.283, 24.129], [2.538, 7.532, 24.552], [10.182, 9.293, 22.542], [10.182, 5.792, 22.543], [4.923, 9.139, 20.378], [3.577, 0.218, 20.236], [9.253, 7.531, 19.579], [7.33, 4.242, 15.506], [2.21, 5.782, 22.74], [2.014, 0.672, 19.08], [6.348, 7.534, 23.028], [6.052, 0.664, 20.902], [6.347, 0.533, 23.028], [6.249, 5.614, 18.888], [7.461, 5.783, 22.742], [10.229, 7.539, 24.499], [0.796, 2.355, 18.8], [3.683, 2.283, 24.13], [4.933, 2.289, 22.546], [4.978, 4.038, 24.501], [4.979, 0.535, 24.5], [4.932, 5.792, 22.544], [3.303, 5.496, 17.946], [8.488, 2.518, 12.805], [3.361, 4.135, 13.475], [0.919, 5.163, 11.671], [0.771, 0.668, 20.833], [7.059, 8.454, 15.224], [7.267, 6.152, 16.157], [5.387, 3.776, 15.898], [2.991, 5.478, 11.702], [4.638, 1.994, 16.894], [8.029, 8.18, 17.343], [10.183, 6.526, 14.373], [3.523, 8.958, 11.847], [3.573, 5.162, 15.68], [8.764, 4.493, 14.112], [2.463, 0.746, 17.035], [10.036, 7.608, 16.431], [7.94, 2.24, 15.277], [8.237, 3.859, 17.265], [1.577, 7.359, 17.474]]}, "structure_after_r2SCAN": {"cell_angstrom": [10.5, 10.5, 30.0], "elements": "O Si O Si O O O Si Si Si Si O O O O O O O Si O O O O O O O O Si Si O O O Si Si Si Si O O O O O Si O Si Si O O Si O O O Si Si Si O O Si O O O O O O O O O O Si Si O O Si O O O Hf Hf O O O O Hf Hf O O Hf O O O Hf Hf O Hf O O O O O O Hf Hf Hf O Hf Hf O O O O O O O O O Hf Hf Hf O O O O Hf Hf O O O Hf O O Hf O Hf Hf O Hf O O O O Hf O O O O O Pr O O O O O O Dy Dy Pr Pr Dy Dy O O O O O Pr", "tags": "00011100100010000111001100100010110000110000111000011111110011111011111012211122112222122111112111222211121111111112222122222211112121212212222211111111111111111111", "positions_angstrom": [[5.39, 8.342, 6.077], [2.246, 3.444, 6.161], [2.34, 6.485, 8.145], [0.102, 9.16, 11.853], [8.95, 5.307, 10.85], [6.482, 6.089, 13.705], [1.194, 2.421, 5.443], [0.856, 8.887, 6.659], [7.54, 4.68, 10.366], [4.861, 2.137, 6.775], [2.404, 6.354, 6.516], [0.125, 1.775, 7.768], [9.938, 9.002, 10.351], [1.341, 10.381, 6.222], [5.27, 7.155, 8.393], [6.27, 3.005, 6.787], [5.158, 4.375, 8.636], [5.164, 1.881, 13.408], [1.972, 1.88, 15.893], [7.157, 8.076, 12.261], [3.773, 2.955, 5.868], [7.704, 4.504, 8.671], [9.324, 9.651, 12.772], [2.811, 1.782, 14.511], [3.962, 6.274, 6.147], [1.108, 8.76, 8.257], [2.488, 7.583, 10.434], [6.443, 4.4, 7.64], [5.823, 9.786, 6.691], [7.312, 9.922, 6.102], [7.776, 10.271, 10.82], [1.628, 7.661, 5.921], [6.136, 6.775, 12.243], [5.586, 0.373, 14.025], [0.986, 2.712, 8.748], [5.941, 8.342, 9.248], [6.418, 5.698, 6.648], [5.719, 9.681, 8.319], [1.879, 6.076, 15.072], [1.362, 10.23, 11.622], [4.353, 1.982, 8.327], [0.433, 1.247, 6.265], [5.031, 0.62, 6.217], [8.786, 10.09, 6.654], [1.464, 1.378, 11.41], [5.206, 8.714, 10.585], [0.796, 7.944, 12.593], [1.553, 7.498, 9.158], [9.752, 8.802, 6.391], [9.444, 0.815, 5.803], [1.853, 4.984, 5.826], [3.64, 2.404, 13.261], [10.479, 5.24, 10.367], [6.29, 7.063, 15.097], [1.62, 1.688, 9.809], [2.96, 1.69, 11.963], [7.735, 9.582, 12.326], [7.058, 0.215, 13.248], [0.121, 3.906, 9.396], [8.699, 10.322, 8.27], [7.577, 8.156, 9.302], [6.446, 5.808, 10.952], [5.661, 0.487, 15.607], [0.246, 6.571, 9.489], [3.2, 3.865, 10.257], [2.088, 3.343, 7.76], [4.511, 6.956, 12.352], [8.535, 9.438, 9.633], [4.004, 3.375, 9.047], [7.281, 3.28, 11.063], [0.203, 2.062, 12.052], [5.295, 6.881, 6.791], [6.223, 2.153, 18.492], [8.026, 0.412, 24.288], [7.698, 9.162, 22.474], [5.031, 5.888, 19.987], [7.555, 0.431, 18.999], [1.118, 7.38, 20.705], [10.467, 0.417, 24.237], [5.17, 9.169, 22.278], [3.568, 2.215, 18.696], [9.17, 1.924, 16.642], [1.336, 3.912, 22.763], [2.776, 3.911, 24.289], [5.217, 7.417, 24.236], [9.172, 5.662, 23.863], [9.058, 10.414, 20.118], [8.026, 3.912, 24.292], [2.449, 2.162, 22.475], [10.31, 2.342, 20.167], [7.504, 3.905, 18.927], [6.3, 7.378, 20.72], [4.941, 2.223, 20.195], [1.228, 9.3, 18.525], [2.776, 0.411, 24.289], [0.872, 5.431, 18.443], [4.767, 6.963, 15.536], [8.542, 0.116, 17.178], [7.698, 2.164, 22.476], [3.921, 5.662, 23.864], [3.922, 9.161, 23.863], [6.586, 3.914, 22.764], [9.093, 4.253, 20.091], [10.388, 5.836, 20.104], [10.514, 9.04, 20.126], [2.448, 9.162, 22.475], [2.586, 3.263, 16.534], [4.024, 7.55, 19.509], [6.381, 3.692, 20.636], [1.122, 3.9, 20.572], [0.389, 1.843, 15.685], [8.792, 2.131, 18.807], [4.566, 9.805, 13.446], [3.875, 4.163, 20.129], [2.414, 4.004, 18.649], [1.335, 0.412, 22.764], [9.172, 2.163, 23.865], [10.467, 3.918, 24.233], [10.421, 2.17, 22.279], [6.513, 9.274, 18.601], [8.027, 7.412, 24.288], [1.336, 7.413, 22.761], [9.172, 9.162, 23.864], [2.776, 7.411, 24.287], [10.42, 9.172, 22.277], [10.42, 5.671, 22.278], [5.204, 9.013, 20.113], [3.876, 0.102, 19.905], [9.443, 7.485, 19.329], [7.449, 4.286, 15.33], [2.448, 5.661, 22.474], [2.24, 0.539, 18.831], [6.586, 7.412, 22.763], [6.31, 0.546, 20.645], [6.585, 0.412, 22.762], [6.4, 5.485, 18.639], [7.699, 5.662, 22.477], [10.467, 7.418, 24.234], [0.963, 2.214, 18.54], [3.921, 2.162, 23.865], [5.171, 2.168, 22.28], [5.216, 3.916, 24.236], [5.217, 0.414, 24.235], [5.17, 5.671, 22.279], [3.405, 5.424, 17.701], [8.577, 2.405, 12.741], [3.542, 4.021, 13.272], [0.892, 5.192, 11.692], [1.076, 0.549, 20.581], [7.056, 8.454, 15.073], [7.304, 6.164, 16.073], [5.55, 3.728, 15.711], [3.002, 5.478, 11.684], [4.776, 1.983, 16.722], [8.268, 8.185, 17.05], [10.4, 6.354, 14.086], [3.536, 8.952, 11.854], [3.75, 5.074, 15.475], [8.833, 4.481, 13.89], [2.601, 0.672, 16.79], [10.221, 7.488, 16.112], [8.038, 2.243, 15.089], [8.433, 3.873, 17.036], [1.752, 7.223, 17.189]]}, "notes_on_the_results": {"known_limit": "Where our DFT code holds a lanthanide's 4f shell in the core, it uses pslibrary's PAW files with an added f projector. That projector was set by agreement with VASP, so a repeat in VASP isn't wholly independent. "}, "run_times": ["melt and quench of 2 cells with the learned potential PET-MAD, 64 runs (164 atoms): 3,172 to 6,674 s each on 4 vCPUs (AMD EPYC, Intel Xeon).", "r²SCAN relaxation in our DFT code, 128 runs (164 atoms): 151 to 1,107 s each on 16 vCPUs (AMD EPYC, Intel Xeon).", "HSE06 single point in our DFT code, 4 runs (164 atoms): 592 to 872 s each on 16 vCPUs (AMD EPYC, Intel Xeon)."]}